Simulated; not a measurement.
{"formula": "CoPt4Zn", "space_group": "P4/mmm", "property": "magnetic moments under pressure", "method": {"name": "r²SCAN, from cells of slightly less and more volume with the shape and atoms relaxed, at 0 K", "program": "dft", "known_error": "In our tests of r²SCAN on three strongly magnetic metals, the net moment's fall with pressure was within 12% of the measured one in two of them, but three times too small in YFe₂, and in 29 crystals whose d ln m/d ln V was 1 or more, another meta-GGA found no magnetic order in half, and typically differed by a factor of two in the rest."}, "notes": ["The values leave out spin–orbit coupling.", "The remaining notes are on the crystal's structure and ground state.", "r²SCAN puts the magnetic metals Cr, Fe and Co too low in energy beside many of their compounds, so one that has been made can seem unstable, most of all where that element is among its competing phases.", "r²SCAN can give a metal moments that are too large, or that the real one lacks, and can choose the wrong order."], "structure": {"cell": {"a": 2.752, "c": 11.291}, "sites": [["Co", "1a", 0, 0, 0], ["Pt", "2g", 0, 0, 0.3401], ["Pt", "2h", 0.5, 0.5, 0.1559], ["Zn", "1d", 0.5, 0.5, 0.5]], "relaxed_in": "r²SCAN", "starting_structure": "a calculated one from the Alexandria database"}, "values": {"log_moment_slope_with_log_volume": 0.25, "hydrostatic_bulk_modulus_GPa": 230}, "ground_state": {"method": "r²SCAN", "program": "dft", "energy_above_hull_meV_per_atom": 17, "magnetic_order": "ferromagnetic"}, "notes_on_the_results": {"notes": ["With 2% less and more volume (steps of 0.02 in ln V), and the shape and atoms relaxed, in the same magnetic order, the pressure changes by +4.84 and −4.36 GPa, which is a bulk modulus of 230 GPa. Each 1% of volume changes a by 0.29% and c by 0.42%.", "The integral of the spin density's size, which is 0.53 μB per atom, changes by −0.52% when squeezed and by +0.48% when stretched, so d ln m/d ln V is 0.25. The net moment changes by −0.013 and +0.011 μB per formula unit."]}, "run_times": {"this_property": ["r²SCAN relaxation in a fixed cell, 7 runs (6 atoms, 972 k-points, spin-polarised): from 9 s (1 step) to 17 s (3 steps) on 16 vCPUs, summing to 91 s."]}}